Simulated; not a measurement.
{"formula": "CsAu2PS4", "space_group": "I222", "property": "band gap", "method": {"name": "HSE06, without phonons or spin–orbit coupling, but for the values that name the coupling", "program": "dft", "known_error": "In our tests on 150 semiconductors to which it gave 1 to 4 eV, HSE06 missed the measured gap by 0.3 eV on average, and was up to about 1 eV too narrow in ionic ones."}, "notes": ["HSE06's band edges were sought on its k-mesh, at points where the ground state's bands lie at or near their edges, and where its own levels pointed to a narrower gap. So a place that symmetry doesn't fix is usually taken from those bands, and is only rough.", "The change that spin–orbit coupling makes to the gap is from HSE06 made self-consistent with it.", "In our tests on 16 gaps under 4 eV, HSE06 with the coupling was 0.2 eV narrower than measured on average, and it can be 1 eV narrower in an ionic crystal.", "Coordinates of k are in the reciprocal axes of the conventional cell."], "values": {"band_gap_eV": 2.65, "gap_type": "indirect", "valence_top_at": "zone-boundary point k = (0, 0, 1)", "conduction_bottom_at": "near k = (0.25, 0, 1)", "least_direct_gap_eV": 2.77, "least_direct_gap_at": "near k = (0.17, 0, 1)", "band_gap_with_spin_orbit_eV": 2.54, "least_direct_gap_with_spin_orbit_eV": 2.62}, "structure": {"cell": {"a": 6.072, "b": 8.067, "c": 8.747}, "sites": [["Cs", "2a", 0, 0, 0], ["Au", "4j", 0, 0.5, 0.1675], ["P", "2c", 0, 0, 0.5], ["S", "8k", 0.1827, 0.1569, 0.3615]], "relaxed_in": "r²SCAN+rVV10", "starting_structure": "a calculated one from the Alexandria database"}, "ground_state": {"method": "r²SCAN+rVV10", "program": "dft", "energy_above_hull_meV_per_atom": 41, "band_gap_eV": 2.0, "band_gap_with_spin_orbit_eV": 1.88, "magnetic_order": "none"}, "notes_on_the_results": {"notes": ["At their nearest, the two edges' k-points lie 0.26 Å⁻¹ apart."]}, "run_times": {"this_property": ["HSE06 single point with band energies, 2 runs (8 atoms): 17 s (3×3×3 k-mesh, bands at 4 k-points) and 20 s (45 k-points, bands at 6 k-points) on 16 vCPUs (Intel Xeon).", "HSE06+SOC single point with band energies (8 atoms, 3×3×3 k-mesh, bands at 4 k-points): 65 s on 16 vCPUs (AMD EPYC).", "Together these used 27 vCPU-minutes."]}}